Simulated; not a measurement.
{"formula": "Y3ScAl8", "space_group": "R3m", "property": "electric field gradients and quadrupole couplings", "method": {"name": "r²SCAN", "program": "dft", "known_error": "In our tests on 74 crystals, 83 quadrupole couplings of various elements lay typically 10% from the measured ones, and within 25% four times in five, though small ones can be far off."}, "notes": ["The gradients are for atoms at rest. Vzz is the tensor's principal value of largest size. A coupling is the size of eQVzz/h, for the isotope's tabulated quadrupole moment Q (Stone, IAEA, INDC(NDS)-0833, 2021). A site's number counts its element's sites in the structure's order."], "caution": "Some of these results are doubtful; see the notes after them.", "values": {"sites": {"Y1": {"Vzz_1e21_V_per_m2": 0.38, "asymmetry": 0.0}, "Y2": {"Vzz_1e21_V_per_m2": -0.33, "asymmetry": 0.0}, "Y3": {"Vzz_1e21_V_per_m2": -0.42, "asymmetry": 0.0}, "Sc": {"Vzz_1e21_V_per_m2": null}, "Al1": {"Vzz_1e21_V_per_m2": 0.72, "asymmetry": 0.0, "Vzz_axis": "along c", "isotope": "27Al", "quadrupole_coupling_size_MHz": 2.56, "highest_NQR_line_MHz": 0.769}, "Al2": {"Vzz_1e21_V_per_m2": 1.36, "asymmetry": 0.0, "Vzz_axis": "along c", "isotope": "27Al", "quadrupole_coupling_size_MHz": 4.81, "highest_NQR_line_MHz": 1.44}, "Al3": {"Vzz_1e21_V_per_m2": 1.06, "asymmetry": 0.47, "Vzz_axis": "at 35° to its shortest bond (to Al)", "isotope": "27Al", "quadrupole_coupling_size_MHz": 3.75, "highest_NQR_line_MHz": 1.08}, "Al4": {"Vzz_1e21_V_per_m2": 0.97, "asymmetry": 0.38, "Vzz_axis": "at 34° to its shortest bond (to Al)", "isotope": "27Al", "quadrupole_coupling_size_MHz": 3.45, "highest_NQR_line_MHz": 1.01}}}, "structure": {"cell": {"a": 5.503, "c": 26.989}, "sites": [["Y", "3a", 0, 0, 0], ["Y", "3a", 0, 0, 0.1257], ["Y", "3a", 0, 0, 0.5018], ["Sc", "3a", 0, 0, 0.6255], ["Al", "3a", 0, 0, 0.3129], ["Al", "3a", 0, 0, 0.8134], ["Al", "9b", 0.1672, 0.8328, 0.3955], ["Al", "9b", 0.1665, 0.8335, 0.8976]], "relaxed_in": "r²SCAN", "starting_structure": "a calculated one from the Alexandria database"}, "ground_state": {"method": "r²SCAN", "program": "dft", "energy_above_hull_meV_per_atom": 7, "magnetic_order": "none"}, "notes_on_the_results": {"notes": ["In 10²¹ V/m², Vzz comes out as +0.05 (asymmetry 0.00) at Sc. That isn't given as a value, since it changes much with the k-points.", "By Löwdin's projections, Al2's p orbital along the axis of Vzz holds 0.66 electrons, and the two across it 0.84 each on average; Al3's p orbital along the axis of Vzz holds 0.67 electrons, and the two across it 0.84 each on average; Al4's p orbital along the axis of Vzz holds 0.67 electrons, and the two across it 0.85 each on average. These counts move charge from anions to cations, so they compare only between sites with like neighbours, and to about 0.03 electron. In our tests an imbalance of under 0.2 electron followed the gradient poorly.", "At Y1, Y2 and Y3, a coarser mesh of k-points may change the gradient by up to a quarter, or by 0.04 × 10²¹ V/m² where it is small."]}, "run_times": {"this_property": ["r²SCAN single point with electric field gradients (12 atoms, 864 k-points): 10 s on 16 vCPUs (AMD EPYC).", "r²SCAN single point with electric field gradients (12 atoms, 400 k-points): 16 s on 4 vCPUs (AMD EPYC).", "r²SCAN single point (12 atoms, 400 k-points): 21 s on 4 vCPUs (AMD EPYC).", "Together these used 5.1 vCPU-minutes."]}}